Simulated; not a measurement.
{"material": "amorphous SiO₂/largely crystalline HfO₂ with an oxide layer of 75% Sn and 25% Ge", "family": "dipole layers between amorphous silica and largely crystalline hafnia", "design": {"dopant": "Sn", "codopant": "Ge", "share": 25}, "added_cations_1e14_per_cm2": {"Ge": 1.81, "Sn": 5.44}, "method": "Learned potentials made this structure. NEP89 quenched the two films, and PET-MAD relaxed them, and then, with every mass set to 25 u, melted the middle of the stack at 5000 K, held it at 3200 K for 4.5 ps, cooled it to 1400 K in 9 ps and then to 100 K, and relaxed it. r²SCAN at 500 eV (PAW, Γ point, dipole correction) then relaxed it for up to 12 steps, towards 0.12 eV/Å. Atoms tagged 0 stayed where the potentials put them, and those tagged 2 moved as one body. The undoped stacks' and crystalline oxides' values were calculated beforehand in the DFT code, with the same PAW files. A threshold shift is the vacuum step of a blank, which is the same stack with a layer of HfO₂, less this stack's.", "check_against_measurements": "This method missed its check: for six elements, differences between mean shifts were 0.32 V off, where 0.25 was allowed and predicting no change gives 0.44. That supports a large change's direction, and not its size. The other quantities are unchecked. No measured shift was compared for Ge. No measured shift was compared for Sn.", "limits": "There is no silicon channel, gate metal or fixed charge, and the layer was put at the interface by hand. The potentials have no explicit long-range electrostatics. PET-MAD's energies favour large dipoles more than r²SCAN's do, so it probably exaggerates differences between layers. The slab's free faces can set its gap. The melt's height is fixed by an assumed volume for each oxide, which the added thickness mostly repeats.", "note": "This is one small glass. Its step scatters from glass to glass by 0.6 to 1.2 V, depending on the layer, so only the mean of many is a prediction. A state's shares are as the DFT code divides it among the atoms, and another division would give other shares.", "zero_of_the_shifts": "The blank only adds HfO₂ to HfO₂, which should shift nothing, yet its vacuum step lies 0.26 ± 0.05 V from that of the stack with no layer, for an unknown cause. So the zero of these shifts is unsure by about that much, and those from the blank were mostly more negative than the measured ones.", "threshold_shift_of_all_cells_V": {"mean": 0.03, "standard_error": 0.074, "cells": 123, "mean_from_the_stack_with_no_layer": 0.295}, "r2SCAN": {"vacuum_step_hafnia_less_silica_eV": -1.998, "slab_gap_eV": 3.165, "highest_filled_state_shares": {"O": 0.96, "Si": 0.01, "Hf": 0.02, "Ge": 0.0, "Sn": 0.01}, "lowest_empty_state_shares": {"O": 0.59, "Si": 0.04, "Hf": 0.04, "Ge": 0.03, "Sn": 0.31}, "threshold_shift_V": 0.659, "largest_force_left_eV_per_angstrom": 0.076, "dopants": {"Ge": {"effective_coordination_number": 3.98, "oxygen_bond_angstrom": 1.754, "share_of_its_oxygens_on_Si": 0.25, "share_of_its_oxygens_on_Hf": 0.5}, "Sn": {"effective_coordination_number": 4.74, "oxygen_bond_angstrom": 2.019, "share_of_its_oxygens_on_Si": 0.5, "share_of_its_oxygens_on_Hf": 0.38}}, "Si_O_Si_bridges": 39, "oxygens_on_one_Si": 18, "O_O_bonds": 0}, "structure_from_the_learned_potentials": {"cell_angstrom": [10.5, 10.5, 30.0], "elements": "O Si O O O O Si O O O Si O O O Si O O Si O Si O Si O O O Si O Si Si O Si Si O O O O Si O O O O O Si O O O O O Si Si Si Si O O O O O O O O Si O O Si Si Si O O Si O Si O Hf O O O Hf Hf Hf O O O Hf Hf O O O Hf Hf O O Hf O O O O Hf O O Hf Hf Hf O O O O O O Hf O Hf O O O O O Hf O Hf Hf O Hf O Hf O O O O O O Hf O Hf O O O O O Hf Hf O O O O Ge Sn Ge O O O Sn O Sn O O O O O O O Sn Sn O O O O O Sn", "tags": "101011110110010110111010100010111101110000100001001010100100000101101100222222211122122112121111122112221122211121212121212121212211221212111211111111111111111111111111", "positions_angstrom": [[6.924, 2.006, 11.569], [9.276, 6.598, 9.201], [1.067, 10.188, 10.257], [2.996, 5.014, 5.484], [8.146, 3.294, 13.37], [9.079, 0.468, 10.88], [1.973, 0.999, 17.121], [10.242, 8.962, 12.185], [1.563, 6.036, 7.215], [8.673, 6.213, 10.679], [10.475, 10.39, 11.448], [9.256, 2.443, 7.769], [2.486, 1.594, 9.209], [8.76, 9.868, 15.467], [8.118, 1.306, 7.658], [5.341, 7.592, 11.543], [3.85, 5.607, 12.409], [5.619, 5.34, 8.755], [4.686, 9.063, 14.004], [2.597, 0.267, 10.13], [9.789, 2.981, 18.183], [3.418, 9.474, 7.738], [3.069, 0.625, 11.656], [8.483, 7.932, 8.683], [9.932, 7.324, 14.124], [4.455, 5.193, 6.187], [5.246, 6.572, 5.825], [1.819, 4.564, 6.552], [5.27, 6.007, 11.735], [4.248, 5.209, 7.845], [6.923, 2.234, 13.2], [0.789, 3.839, 10.669], [6.555, 5.423, 12.553], [2.612, 10.245, 16.334], [0.328, 7.123, 9.148], [2.565, 2.094, 13.907], [1.948, 8.864, 15.837], [1.495, 5.243, 11.098], [0.644, 3.569, 9.056], [4.739, 2.2, 7.901], [10.146, 8.079, 6.774], [4.772, 8.794, 7.163], [0.588, 8.136, 13.29], [6.522, 4.073, 8.236], [7.016, 1.912, 6.624], [3.622, 9.763, 9.341], [6.17, 6.789, 8.283], [6.636, 10.006, 11.022], [5.922, 2.996, 7.145], [5.887, 7.631, 6.91], [7.51, 0.808, 10.617], [8.675, 8.676, 7.257], [1.74, 4.893, 13.805], [8.685, 10.321, 7.306], [9.78, 3.694, 11.239], [0.257, 4.085, 6.449], [2.465, 3.141, 7.073], [5.345, 5.232, 10.307], [2.119, 8.528, 7.592], [7.323, 1.287, 9.073], [10.026, 3.853, 7.902], [3.101, 0.407, 7.005], [5.366, 3.873, 5.885], [2.029, 1.628, 12.488], [0.922, 7.451, 7.654], [9.937, 2.444, 16.667], [0.594, 0.854, 12.59], [9.201, 5.213, 8.303], [2.227, 5.682, 12.497], [1.76, 2.806, 11.422], [3.167, 1.871, 7.753], [7.318, 8.254, 6.42], [9.731, 2.448, 22.986], [8.376, 9.452, 24.447], [3.126, 5.948, 24.456], [8.376, 5.948, 24.448], [9.744, 5.947, 22.979], [7.074, 4.196, 24.085], [9.744, 9.449, 22.978], [9.238, 6.003, 20.802], [4.949, 0.72, 18.868], [9.167, 5.506, 18.221], [1.829, 7.698, 24.086], [7.081, 7.699, 24.078], [1.98, 9.703, 20.709], [8.318, 0.712, 22.496], [5.926, 2.45, 24.514], [5.426, 2.783, 18.731], [8.45, 7.852, 20.353], [3.068, 4.191, 22.505], [9.608, 8.172, 18.758], [1.821, 0.7, 24.093], [3.75, 5.9, 20.853], [2.065, 0.667, 18.711], [7.449, 4.971, 15.683], [5.639, 9.571, 16.593], [7.446, 6.083, 17.319], [0.674, 2.448, 24.516], [5.597, 4.196, 22.701], [9.557, 4.107, 19.789], [2.713, 4.063, 20.434], [4.492, 5.949, 22.984], [0.348, 4.196, 22.703], [5.936, 5.954, 24.506], [0.286, 3.453, 15.754], [9.632, 2.223, 20.852], [3.08, 7.7, 22.502], [5.596, 0.702, 22.702], [4.479, 2.45, 22.993], [1.872, 2.159, 20.694], [3.478, 0.697, 20.304], [5.526, 6.872, 16.34], [5.937, 9.447, 24.508], [5.914, 4.765, 17.894], [5.606, 7.7, 22.69], [9.608, 9.598, 20.965], [7.074, 0.701, 24.085], [4.403, 2.535, 20.726], [4.491, 9.45, 22.986], [5.779, 9.186, 18.82], [3.117, 2.451, 24.474], [3.078, 7.784, 20.402], [8.318, 4.189, 22.497], [8.105, 0.803, 20.17], [0.684, 5.952, 24.51], [4.488, 9.387, 20.689], [3.125, 9.451, 24.458], [2.662, 2.376, 16.752], [0.348, 0.703, 22.702], [3.066, 0.712, 22.507], [9.526, 9.63, 17.412], [6.967, 7.448, 18.96], [1.823, 4.196, 24.092], [8.368, 2.45, 24.465], [7.164, 2.493, 19.643], [0.358, 7.699, 22.693], [0.916, 4.652, 19.712], [8.331, 7.701, 22.492], [0.497, 6.593, 18.156], [0.608, 0.586, 20.391], [7.081, 9.573, 20.369], [0.684, 9.446, 24.509], [7.544, 10.332, 17.951], [5.873, 2.229, 16.727], [8.592, 8.198, 14.834], [4.041, 5.809, 17.499], [4.862, 8.337, 15.575], [4.216, 7.674, 18.65], [8.466, 7.627, 16.479], [7.224, 8.055, 13.829], [8.266, 4.682, 11.922], [2.061, 5.818, 17.283], [2.201, 3.574, 15.191], [4.002, 4.562, 15.77], [3.742, 4.07, 18.739], [1.303, 9.102, 14.384], [0.343, 0.958, 16.736], [1.386, 7.25, 19.694], [3.19, 7.82, 15.862], [9.717, 0.449, 18.942], [6.061, 9.06, 12.6], [5.867, 3.882, 15.493], [0.749, 8.403, 16.872], [6.915, 0.748, 13.965], [1.734, 7.227, 12.66], [8.512, 1.981, 16.104], [5.588, 2.95, 13.798], [7.047, 0.629, 16.044]]}, "structure_after_r2SCAN": {"cell_angstrom": [10.5, 10.5, 30.0], "elements": "O Si O O O O Si O O O Si O O O Si O O Si O Si O Si O O O Si O Si Si O Si Si O O O O Si O O O O O Si O O O O O Si Si Si Si O O O O O O O O Si O O Si Si Si O O Si O Si O Hf O O O Hf Hf Hf O O O Hf Hf O O O Hf Hf O O Hf O O O O Hf O O Hf Hf Hf O O O O O O Hf O Hf O O O O O Hf O Hf Hf O Hf O Hf O O O O O O Hf O Hf O O O O O Hf Hf O O O O Ge Sn Ge O O O Sn O Sn O O O O O O O Sn Sn O O O O O Sn", "tags": "101011110110010110111010100010111101110000100001001010100100000101101100222222211122122112121111122112221122211121212121212121212211221212111211111111111111111111111111", "positions_angstrom": [[6.879, 2.047, 11.494], [9.276, 6.598, 9.201], [1.078, 10.222, 10.264], [2.996, 5.014, 5.484], [8.133, 3.313, 13.325], [9.119, 0.631, 10.882], [2.046, 1.137, 16.926], [10.183, 9.064, 12.141], [1.563, 6.036, 7.215], [8.672, 6.255, 10.683], [10.488, 10.495, 11.438], [9.256, 2.443, 7.769], [2.486, 1.594, 9.209], [8.829, 9.975, 15.274], [8.118, 1.306, 7.658], [5.427, 7.593, 11.388], [3.898, 5.719, 12.396], [5.619, 5.34, 8.755], [4.699, 9.134, 13.827], [2.612, 0.277, 10.13], [9.913, 3.108, 18.016], [3.418, 9.474, 7.738], [3.099, 0.654, 11.647], [8.483, 7.932, 8.683], [9.986, 7.366, 13.994], [4.455, 5.193, 6.187], [5.246, 6.572, 5.825], [1.819, 4.564, 6.552], [5.318, 6.025, 11.692], [4.248, 5.209, 7.845], [6.888, 2.291, 13.102], [0.853, 3.893, 10.645], [6.582, 5.478, 12.564], [2.685, 10.402, 16.108], [0.328, 7.123, 9.148], [2.618, 2.214, 13.86], [2.018, 9.004, 15.659], [1.621, 5.286, 10.974], [0.644, 3.569, 9.056], [4.739, 2.2, 7.901], [10.146, 8.079, 6.774], [4.772, 8.794, 7.163], [0.615, 8.206, 13.149], [6.522, 4.073, 8.236], [7.016, 1.912, 6.624], [3.622, 9.763, 9.341], [6.17, 6.789, 8.283], [6.736, 10.006, 10.945], [5.922, 2.996, 7.145], [5.887, 7.631, 6.91], [7.54, 0.859, 10.601], [8.675, 8.676, 7.257], [1.74, 5.05, 13.692], [8.685, 10.321, 7.306], [9.875, 3.815, 11.302], [0.257, 4.085, 6.449], [2.465, 3.141, 7.073], [5.369, 5.19, 10.307], [2.119, 8.528, 7.592], [7.323, 1.287, 9.073], [10.026, 3.853, 7.902], [3.101, 0.407, 7.005], [5.366, 3.873, 5.885], [2.082, 1.69, 12.462], [0.922, 7.451, 7.654], [10.007, 2.561, 16.5], [0.64, 0.93, 12.583], [9.201, 5.213, 8.303], [2.278, 5.794, 12.378], [1.821, 2.856, 11.387], [3.167, 1.871, 7.753], [7.318, 8.254, 6.42], [9.784, 2.602, 22.781], [8.429, 9.606, 24.241], [3.178, 6.102, 24.251], [8.428, 6.102, 24.243], [9.796, 6.101, 22.774], [7.127, 4.35, 23.88], [9.796, 9.604, 22.772], [9.32, 6.158, 20.601], [5.028, 0.866, 18.677], [9.201, 5.615, 18.044], [1.882, 7.852, 23.881], [7.133, 7.853, 23.872], [2.043, 9.842, 20.526], [8.37, 0.866, 22.291], [5.979, 2.604, 24.309], [5.5, 2.942, 18.541], [8.519, 7.999, 20.147], [3.12, 4.345, 22.3], [9.675, 8.3, 18.562], [1.874, 0.854, 23.888], [3.797, 6.055, 20.66], [2.139, 0.756, 18.507], [7.514, 5.112, 15.489], [5.678, 9.693, 16.422], [7.499, 6.213, 17.141], [0.726, 2.602, 24.31], [5.649, 4.35, 22.496], [9.618, 4.242, 19.602], [2.77, 4.217, 20.232], [4.544, 6.103, 22.778], [0.4, 4.35, 22.498], [5.988, 6.108, 24.301], [0.31, 3.575, 15.558], [9.694, 2.355, 20.653], [3.133, 7.855, 22.297], [5.648, 0.856, 22.496], [4.532, 2.604, 22.788], [1.942, 2.303, 20.458], [3.55, 0.844, 20.095], [5.582, 6.989, 16.16], [5.99, 9.601, 24.302], [5.984, 4.89, 17.702], [5.659, 7.854, 22.484], [9.662, 9.758, 20.758], [7.127, 0.855, 23.88], [4.461, 2.689, 20.517], [4.544, 9.604, 22.78], [5.841, 9.316, 18.637], [3.17, 2.605, 24.269], [3.134, 7.938, 20.198], [8.371, 4.344, 22.292], [8.168, 0.939, 19.972], [0.737, 6.106, 24.305], [4.552, 9.529, 20.481], [3.178, 9.606, 24.252], [2.707, 2.547, 16.637], [0.4, 0.857, 22.497], [3.119, 0.866, 22.302], [9.599, 9.765, 17.218], [7.027, 7.58, 18.775], [1.875, 4.35, 23.887], [8.42, 2.604, 24.26], [7.243, 2.644, 19.432], [0.411, 7.853, 22.488], [0.975, 4.812, 19.524], [8.384, 7.855, 22.287], [0.544, 6.699, 17.939], [0.677, 0.73, 20.174], [7.148, 9.713, 20.179], [0.736, 9.6, 24.304], [7.59, 10.439, 17.769], [5.934, 2.377, 16.548], [8.664, 8.303, 14.671], [4.074, 5.953, 17.296], [4.918, 8.454, 15.41], [4.274, 7.8, 18.45], [8.556, 7.733, 16.319], [7.245, 8.12, 13.744], [8.33, 4.766, 11.968], [2.084, 5.89, 17.022], [2.237, 3.748, 15.078], [4.07, 4.711, 15.588], [3.809, 4.25, 18.55], [1.368, 9.179, 14.205], [0.422, 1.086, 16.544], [1.49, 7.388, 19.417], [3.25, 7.951, 15.727], [9.772, 0.583, 18.734], [6.089, 9.057, 12.462], [5.93, 4.028, 15.298], [0.821, 8.55, 16.69], [6.907, 0.828, 13.876], [1.744, 7.333, 12.45], [8.572, 2.062, 16.007], [5.555, 3.026, 13.668], [7.082, 0.751, 15.903]]}, "run_times": ["melt and quench of 2 cells with the learned potential PET-MAD, 64 runs (168 atoms): 3,478 to 8,667 s each on 4 vCPUs (AMD EPYC).", "r²SCAN relaxation, 128 runs (168 atoms): 98 to 833 s each on 16 vCPUs (AMD EPYC, Intel Xeon).", "HSE06 single point, 4 runs (168 atoms): 520 to 907 s each on 16 vCPUs (AMD EPYC, Intel Xeon)."]}